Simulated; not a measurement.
{"formula": "CuAlTiS4", "space_group": "Imma", "property": "electronic permittivity and Born charges", "method": {"name": "HSE06 perturbation theory, with the ions held, on the structure from r²SCAN", "program": "dft", "known_error": "In our tests of HSE06 on 19 crystals without moments, the electronic permittivity was typically 2% from the measured one, and at worst 35% too low."}, "notes": ["HSE06, or a U, can also open a gap in a crystal that is really a metal, and an insulator's response then doesn't apply to it.", "The structure's stability wasn't tested in HSE06.", "The remaining notes are on the crystal's structure and ground state.", "r²SCAN puts Cu's and Ag's filled d levels too high, so such a compound's gap is typically 0.6 to 1.1 eV too narrow, and can close."], "caution": "Some of these results are doubtful; see the notes after them.", "values": {"electronic_permittivity": null, "refractive_index": null, "principal_refractive_indices": null, "birefringence": null, "reflectance_below_the_gap": null, "electronic_polarisability_Å3_per_formula_unit": null, "electronic_permittivity_tensor": null, "born_charges_e": null}, "structure": {"cell": {"a": 6.977, "b": 7.048, "c": 10.061}, "sites": [["Cu", "4e", 0, 0.25, 0.622], ["Al", "4a", 0, 0, 0], ["Ti", "4c", 0.25, 0.25, 0.25], ["S", "8h", 0, 0.0093, 0.245], ["S", "8i", 0.2329, 0.25, 0.007]], "relaxed_in": "r²SCAN", "starting_structure": "a calculated one from the Alexandria database"}, "ground_state": {"method": "r²SCAN", "program": "dft", "energy_above_hull_meV_per_atom": 10, "magnetic_order": "none"}, "notes_on_the_results": {"notes": ["The numbers that follow are only as calculated, and are too unsure to count as results. The response to a field didn't converge with the k-points of our usual mesh, and no finer one was run.", "Electronic permittivity ε∞, with the ions held: 11.74 along a, 9.45 along b and 9.81 along c, with a mean of 10.33. Well below the gap and above the vibrations, the mean gives a refractive index of 3.214, and the birefringence is 0.353.", "Born charges in e, as means over directions: Cu +0.83, Al +2.97 (principal values +1.48, +2.51 and +4.93), Ti +6.54 (principal values +4.56, +5.73 and +9.34), S1 −2.99 (principal values −4.58, −2.66 and −1.73), S2 −2.19 (principal values −3.16, −1.74 and −1.67).", "The crystal has no gap in r²SCAN, and a separate run found one of 0.33 eV in HSE06.", "Where the gap without exact exchange is narrow or closed, as it is here, HSE06's electronic permittivity can be far off."]}, "run_times": {"this_property": ["HSE06 single point (14 atoms, 45 k-points): 18 s on 16 vCPUs (Intel Xeon).", "HSE06 DFPT permittivity and Born charges with their ground state (14 atoms, 45 k-points): 27 min on 32 vCPUs (Intel Xeon).", "Together these used 15 vCPU-hours."]}}